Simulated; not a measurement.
{"formula": "Rb4Ta2S11", "space_group": "Pca2_1", "property": "Bader charges", "method": {"name": "r²SCAN+rVV10, with Bader's analysis of the density", "program": "our DFT code", "known_error": "In our tests on over 100 crystals, our DFT code's and VASP's mean charges of an element differed by 0.01 e in the median, and by about 0.3 e at most, in perchlorates, where our DFT code's match a calculation with all the electrons."}, "notes": ["Sites are numbered by element in the order of the structure's list, and are given only where an element's atoms differ by 0.05 e or more.", "A Bader charge is not an oxidation state: in a salt it's usually smaller, and in an alloy it also counts how the atoms share the space.", "Our own script averages the atoms' charges, and gives any maximum of the density on a bond between two like atoms of a non-metal or metalloid to those atoms.", "The values leave out spin–orbit coupling.", "The remaining notes are on the crystal's structure and ground state.", "The gap in r²SCAN+rVV10 is typically 20 to 30% too narrow, by our tests."], "structure": {"cell": {"a": 13.38, "b": 7.675, "c": 18.049}, "sites": [["Rb", "4a", 0.0403, 0.2007, 0], ["Rb", "4a", 0.0786, 0.1801, 0.3009], ["Rb", "4a", 0.21, 0.8081, 0.1518], ["Rb", "4a", 0.2309, 0.6552, 0.9006], ["Ta", "4a", 0.0714, 0.2613, 0.7457], ["Ta", "4a", 0.1243, 0.2151, 0.5589], ["S", "4a", 0.0238, 0.4681, 0.6453], ["S", "4a", 0.0326, 0.0346, 0.6512], ["S", "4a", 0.0414, 0.7512, 0.0047], ["S", "4a", 0.0661, 0.4085, 0.4562], ["S", "4a", 0.0719, 0.7454, 0.3095], ["S", "4a", 0.1066, 0.5727, 0.7322], ["S", "4a", 0.1691, 0.0229, 0.8012], ["S", "4a", 0.1882, 0.2629, 0.852], ["S", "4a", 0.1926, 0.9972, 0.4935], ["S", "4a", 0.2365, 0.4183, 0.0745], ["S", "4a", 0.2491, 0.2415, 0.6609]], "relaxed_in": "r²SCAN+rVV10", "starting_structure": "a measured one from the Crystallography Open Database"}, "values": {"mean_charges_e": {"Rb": 0.84, "Ta": 2.12, "S": -0.69}, "charges_of_unlike_sites_e": {"S1": -0.52, "S2": -1.08, "S3": -0.57, "S4": -0.57, "S5": -1.01, "S6": -0.58, "S7": -0.55, "S8": -0.58, "S9": -1.01, "S10": -0.56, "S11": -0.57}, "mean_basin_volumes_Å3": {"Rb": 27.7, "Ta": 11.9, "S": 29.7}}, "ground_state": {"method": "r²SCAN+rVV10", "program": "our DFT code", "energy_above_hull_meV_per_atom": 3, "magnetic_order": "none"}, "run_times": {"this_property": ["Our DFT code, r²SCAN+rVV10 single point with Bader charges (68 atoms, 30 k-points): 80 s on 16 vCPUs (AMD EPYC)."]}}